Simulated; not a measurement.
{"title": "H* + H* → H₂(g), at two bonded surface atoms (Ge–H and Ge–H) on H-covered Ge(110)", "sort": "recombinative desorption", "process": "epitaxy on Ge from the vapour, or its doping, pretreatment or contamination", "equation": "H* + H* → H₂(g)", "surface": "H-covered Ge(110): unreconstructed. Each dangling bond bears H. The site is two bonded surface atoms (Ge and Ge), which each bear H. In the equation, * marks a group on the surface.", "series": [{"series": "recombinative desorption, as the crystal changes (reaction: H* + H* → H₂(g); face: (110); cover of the other sites: H; site: two bonded surface atoms)", "what_changes": "the crystal", "here": "Ge, at two bonded surface atoms (Ge–H and Ge–H)"}, {"series": "recombinative desorption, as the face changes (reaction: H* + H* → H₂(g); crystal: Ge; cover of the other sites: H)", "what_changes": "the face", "here": "(110), at two bonded surface atoms (Ge–H and Ge–H)"}, {"series": "recombinative desorption, as the reaction changes (crystal: Ge; face: (110); cover of the other sites: H; site: two bonded surface atoms)", "what_changes": "the reaction", "here": "H* + H* → H₂(g), at two bonded surface atoms (Ge–H and Ge–H)"}, {"series": "recombinative desorption, as the site changes (reaction: H* + H* → H₂(g); crystal: Ge; face: (110); cover of the other sites: H)", "what_changes": "the site", "here": "at two bonded surface atoms (Ge–H and Ge–H)"}, {"series": "recombinative desorption, as the site's atoms change (reaction: H* + H* → H₂(g); crystal: Ge; face: (110); cover of the other sites: H; site: two bonded surface atoms)", "what_changes": "the site's atoms", "here": "at two bonded surface atoms (Ge–H and Ge–H)"}], "method": {"slab": "The slab has 5 atomic layers, and was built at the bulk's r²SCAN+rVV10 lattice constants. Its lowest layer is held, as is the underside's ending of H. The top's reconstruction and cover were chosen, and weren't tested against others. For this record DFT relaxed all but the 24 held atoms of the slab's 84 (Ge₆₀H₂₄), in a periodic cell of 12.00 by 11.31 Å at 90° (1.36 nm²) that is 25 Å high.", "dft": "Plane-wave PAW DFT in our DFT code, with a cutoff of 510 eV (around which the plane waves fade out), a 2×2 mesh of k-points shifted from Γ by 0.5 and 0.5 of a step, Gaussian smearing of 0.02 eV and a dipole correction. Each gas is one molecule in a box, at the same cutoff. Structures were converged on r²SCAN+rVV10's own forces, to 0.03 eV/Å unless a doubt says otherwise, by our optimiser, in which a learned potential only chooses the next point. Each energy is then a single point with a search for lower electronic states, magnetic ones included. The values in HSE06-D3(BJ), rev-vdW-DF2 and RPBE are such single points on r²SCAN+rVV10's structures, and not those methods' own minima or saddles. RPBE has no dispersion term, so can put a state that dispersion binds, as it does a large adsorbed molecule, far too high.", "search": "Paths were searched with the potential PET-MAD (PET-MAD-S 1.6, learned from r²SCAN without spin), with D3(BJ) added. From 3 choices of reacting atoms it relaxed 190 poses with the bonds half made, tried to climb from 3 of them to saddles, and drove the bonds from 20 other starts, and found 23 paths, repeats included. One of the lowest paths was then tried in DFT. Each saddle has a negative curvature in DFT, and was followed down on both sides. A lower path, or another reaction altogether, may exist.", "clusters": "A value “on a cluster” is the slab's in HSE06-D3(BJ), plus the named method's less HSE06-D3(BJ)'s on H14Ge6, which is cut from each structure around the reacting atoms, with H on its 10 cut bonds. A gas is its own cluster. Those runs are our DFT code's, all-electron and scalar-relativistic, with the functionals in x2c-TZVPPall with added diffuse functions, and with no counterpoise correction. CCSD(T) is on restricted Hartree–Fock orbitals, with a frozen core and frozen natural orbitals, in x2c-TZVPPall, and MP2 adds the step to x2c-QZVPPall with diffuse functions, without extrapolating. Whatever the cluster leaves out, such as most of a molecule's binding by dispersion, stays the hybrid's. As a test of the cut, the change from r²SCAN+rVV10 to HSE06-D3(BJ) in the barrier differs by 0.00 eV between cluster and slab, or 0% of that value.", "zero_point_terms": "They are harmonic, from the vibrations of 10 atoms at and around the reacting bonds, with all the others held. Each is for r²SCAN+rVV10's own states, and needn't suit a method whose value is between others.", "warnings": "The optimiser's points go through the program's interface for dynamics, which can warn of a trajectory's energy whenever the search jumps to an unrelated structure. A real change of electronic state at a given structure shows against its single point, and is then listed as a doubt."}, "known_errors": ["This sort of step missed our check against measurements. Against 6 measured barriers to the desorption of H₂ from Si, Ge and diamond, and of HCl and HBr from Ge, with zero-point terms added and the lowest of our mechanisms for each, r²SCAN+rVV10 was off by 0.33 eV on average (15% of their mean size), and too high in 4. On the same structures the error was 0.34 eV (15%) in HSE06-D3(BJ), 0.43 eV (19%) in rev-vdW-DF2, 0.49 eV (21%) in RPBE. Of 8 differences over 0.3 eV between those cases, r²SCAN+rVV10 had the right sign in 8, and was off by 0.63 eV (39%) on average. Most of the references rest on desorption peaks with an assumed prefactor, and are uncertain by about 15%. The largest misses, on diamond, are each for one mechanism. ", "In 94 random steps of this kind, a second search with two to four times the tries found a path more than 0.1 eV lower, or one with no barrier, in 6, where barriers averaged 1.0 eV. Six slower ones hadn't ended, and neither search can find a mechanism that wasn't among its routes.", "On our structures, mostly of non-metals, VASP's single points repeated 133 of r²SCAN+rVV10's barriers to 0.008 eV on average (1% of their mean size), and 159 reaction energies to 0.012 eV (1%). A finer k-mesh moved such values by under 0.01 eV on average (under 1%), and by 0.17 eV at most.", "Energies are electronic ones, extrapolated to no smearing, with no zero-point, thermal or entropy terms and no spin–orbit coupling. They hold for this slab and coverage, and the slab's size wasn't varied for this case."], "reacting_bonds": {"site_and_mechanism": "the two groups join and leave", "bonds_to_form": ["H83–H84"], "bonds_to_break": ["Ge8–H83", "Ge4–H84"], "pairs_that_the_search_drew_together": ["Ge4–H83"]}, "outcome": "One saddle was found on the path.", "values": [{"quantity": "barrier", "definition": "The energy of the saddle less that of the surface before the step.", "eV": {"r²SCAN+rVV10": 2.46, "CCSD(T) on a cluster": 2.7, "HSE06-D3(BJ)": 2.52, "rev-vdW-DF2": 2.13, "RPBE": 2.18, "ωB97M-V on a cluster": 2.86}, "agreement": "The slab's 3 methods with dispersion span 0.39 eV, or 16% of r²SCAN+rVV10's value.", "zero_point_term_to_add_eV": {"r²SCAN+rVV10": -0.11}}, {"quantity": "reverse barrier", "definition": "The energy of the saddle less that of the path's end.", "eV": {"r²SCAN+rVV10": 1.12, "CCSD(T) on a cluster": 1.32, "HSE06-D3(BJ)": 1.19, "rev-vdW-DF2": 1.24, "RPBE": 1.31, "ωB97M-V on a cluster": 1.46}, "agreement": "The slab's 3 methods with dispersion span 0.12 eV, or 11% of r²SCAN+rVV10's value.", "zero_point_term_to_add_eV": {"r²SCAN+rVV10": -0.01}}, {"quantity": "reaction energy", "definition": "The energy of the products apart less that of the surface before the step. It's negative where the step releases energy. The surface after is the lowest of 3 relaxed forms.", "eV": {"r²SCAN+rVV10": 1.39, "CCSD(T) on a cluster": 1.45, "HSE06-D3(BJ)": 1.42, "rev-vdW-DF2": 0.95, "RPBE": 0.83, "ωB97M-V on a cluster": 1.49}, "agreement": "The slab's 3 methods with dispersion agree on the sign, and span 0.47 eV, or 34% of r²SCAN+rVV10's value. RPBE, without dispersion, has the same sign as r²SCAN+rVV10.", "zero_point_term_to_add_eV": {"r²SCAN+rVV10": -0.14}}, {"quantity": "reaction energy before anything leaves", "definition": "The energy of the path's end less that of the surface before the step.", "eV": {"r²SCAN+rVV10": 1.34, "CCSD(T) on a cluster": 1.39, "HSE06-D3(BJ)": 1.33, "rev-vdW-DF2": 0.9, "RPBE": 0.87, "ωB97M-V on a cluster": 1.4}, "agreement": "The slab's 3 methods with dispersion agree on the sign, and span 0.44 eV, or 33% of r²SCAN+rVV10's value. RPBE, without dispersion, has the same sign as r²SCAN+rVV10.", "zero_point_term_to_add_eV": {"r²SCAN+rVV10": -0.09}}, {"quantity": "desorption energy of what leaves", "definition": "The energy of the products apart less that of the path's end. It includes the surface's relaxation afterwards, and no barrier to it was searched for.", "eV": {"r²SCAN+rVV10": 0.05, "CCSD(T) on a cluster": 0.07, "HSE06-D3(BJ)": 0.09, "rev-vdW-DF2": 0.05, "RPBE": -0.04, "ωB97M-V on a cluster": 0.08}, "agreement": "The slab's 3 methods with dispersion agree on the sign, and span 0.04 eV. RPBE, without dispersion, has the opposite sign to r²SCAN+rVV10.", "zero_point_term_to_add_eV": {"r²SCAN+rVV10": -0.05}}], "rate_constants": {"about": "log₁₀ of rates in s⁻¹ over one saddle at one site, by harmonic transition-state theory. Each takes its method's energies, and r²SCAN+rVV10's quantum vibrations of the atoms that the zero-point terms cover, with those under 50 cm⁻¹ raised to that. The spread is that of the methods with dispersion. It isn't the whole error, since tunnelling, other paths, anharmonic motion and the other atoms' entropy are left out. None is given where a barrier is too low for the theory, or from a molecule that the method binds by under 3kT. They haven't been checked against measurements, and aren't rates of growth or etching.", "tables": [{"of": "From the surface before the step over the saddle.", "rates": [{"celsius": 300, "log10_per_second": {"r²SCAN+rVV10": -7.2, "CCSD(T) on a cluster": -9.3, "HSE06-D3(BJ)": -7.7, "rev-vdW-DF2": -4.3, "RPBE": -4.7, "ωB97M-V on a cluster": -10.7}, "spread_in_decades": 6.4}, {"celsius": 400, "log10_per_second": {"r²SCAN+rVV10": -4.0, "CCSD(T) on a cluster": -5.8, "HSE06-D3(BJ)": -4.5, "rev-vdW-DF2": -1.6, "RPBE": -1.9, "ωB97M-V on a cluster": -7.1}, "spread_in_decades": 5.5}, {"celsius": 500, "log10_per_second": {"r²SCAN+rVV10": -1.7, "CCSD(T) on a cluster": -3.3, "HSE06-D3(BJ)": -2.1, "rev-vdW-DF2": 0.4, "RPBE": 0.1, "ωB97M-V on a cluster": -4.3}, "spread_in_decades": 4.7}]}]}, "states": {"about": "All of these are r²SCAN+rVV10's, unless a key names another method. An atom's number is its place in the cell, and a bonded neighbour is any atom within about 1.3 times the sum of the covalent radii, which at a saddle can be a mere contact. Energies count from the surface before the step, with any arriving gas far away. An imaginary wavenumber is from DFT's curvature along a direction that the optimiser's model gave, so its size is a lower limit. Stiff vibrations are the harmonic ones above 1300 cm⁻¹, of the atoms around the reacting bonds alone. Bader's charges are left out where their basins were doubtful, and on a slab with covalent bonds between like atoms, where their signs can mislead. Löwdin's are on another scale, and are too positive by the electrons that their orbitals miss, as their mean shows. A slab's gap and edges are those of the whole thin slab at its k-points, surface states and underside included, so they aren't the material's own. Those points omit Γ, so they can overstate even the slab's gap, and serve only to compare states. Where a molecule has no bound empty level, its LUMO is a state of its box. The dipole is the whole cell's, and is positive where its positive end is on top.", "in_order": [{"state": "the surface before the step", "is": "a minimum", "energy_eV": 0.0, "lengths_Å": {"H83–H84": 3.75, "Ge8–H83": 1.54, "Ge4–H84": 1.54, "Ge4–H83": 3.28}, "stiff_vibrations_per_cm": [2039, 2040, 2041, 2046], "bonded_neighbours_Å": {"Ge4": "H84 1.54, Ge7 2.43, Ge8 2.43, Ge16 2.44", "Ge8": "H83 1.54, Ge5 2.43, Ge4 2.43, Ge20 2.44", "H83": "Ge8 1.54", "H84": "Ge4 1.54"}, "loewdin_charges_e": {"Ge4": 0.09, "Ge8": 0.09, "H83": -0.02, "H84": -0.02, "mean of all atoms": 0.03}, "gap_eV": {"r²SCAN+rVV10": 2.12, "HSE06-D3(BJ)": 2.48}, "band_edges_from_the_vacuum_eV": {"r²SCAN+rVV10": {"highest_filled": -4.96, "lowest_empty": -2.84}, "HSE06-D3(BJ)": {"highest_filled": -5.13, "lowest_empty": -2.65}}, "dipole_e_Å": 0.01}, {"state": "the path's start", "is": "a minimum", "energy_eV": 0.0, "lengths_Å": {"H83–H84": 3.75, "Ge8–H83": 1.54, "Ge4–H84": 1.54, "Ge4–H83": 3.28}}, {"state": "the saddle", "is": "a saddle", "energy_eV": 2.46, "lengths_Å": {"H83–H84": 0.91, "Ge8–H83": 1.96, "Ge4–H84": 1.95, "Ge4–H83": 2.41}, "angles_deg": {"Ge8–H83–H84": 113, "Ge4–H84–H83": 109}, "imaginary_wavenumber_per_cm": 715, "stiff_vibrations_per_cm": [1946, 2038, 2043], "bonded_neighbours_Å": {"Ge4": "H84 1.95, Ge16 2.44, Ge7 2.44, Ge8 2.44", "Ge8": "H83 1.96, Ge4 2.44, Ge20 2.44, Ge5 2.44", "H83": "H84 0.91, Ge8 1.96", "H84": "H83 0.91, Ge4 1.95"}, "loewdin_charges_e": {"Ge4": 0.08, "Ge8": 0.02, "H83": 0.04, "H84": 0.02, "mean of all atoms": 0.03}, "gap_eV": {"r²SCAN+rVV10": 0.86, "HSE06-D3(BJ)": 1.22}, "dipole_e_Å": -0.02}, {"state": "the path's end", "is": "a minimum", "energy_eV": 1.34, "lengths_Å": {"H83–H84": 0.75, "Ge8–H83": 3.85, "Ge4–H84": 3.34, "Ge4–H83": 3.06}, "stiff_vibrations_per_cm": [2013, 2043, 4368], "bonded_neighbours_Å": {"Ge4": "Ge8 2.43, Ge7 2.43, Ge16 2.43", "Ge8": "Ge4 2.43, Ge5 2.50, Ge20 2.56", "H83": "H84 0.75", "H84": "H83 0.75"}, "loewdin_charges_e": {"Ge4": 0.19, "Ge8": -0.09, "H83": 0.03, "H84": 0.04, "mean of all atoms": 0.03}, "gap_eV": {"r²SCAN+rVV10": 1.03, "HSE06-D3(BJ)": 1.38}, "dipole_e_Å": -0.04}, {"state": "the surface after the step", "is": "a minimum", "stiff_vibrations_per_cm": [2015, 2044], "bonded_neighbours_Å": {"Ge4": "Ge8 2.43, Ge7 2.43, Ge16 2.43", "Ge8": "Ge4 2.43, Ge5 2.50, Ge20 2.57"}, "loewdin_charges_e": {"Ge4": 0.18, "Ge8": -0.08, "mean of all atoms": 0.03}, "gap_eV": {"r²SCAN+rVV10": 0.97, "HSE06-D3(BJ)": 1.32}, "band_edges_from_the_vacuum_eV": {"r²SCAN+rVV10": {"highest_filled": -5.0, "lowest_empty": -4.02}, "HSE06-D3(BJ)": {"highest_filled": -5.14, "lowest_empty": -3.82}}, "dipole_e_Å": -0.06}, {"state": "the leaving gas", "is": "a molecule of H₂", "lengths_Å": {"H83–H84": 0.74}, "stiff_vibrations_per_cm": [4432], "bonded_neighbours_Å": {"H83": "H84 0.74", "H84": "H83 0.74"}, "loewdin_charges_e": {"H83": 0.04, "H84": 0.04, "mean of all atoms": 0.04}, "homo_lumo_gap_eV": {"r²SCAN+rVV10": 10.91, "HSE06-D3(BJ)": 11.49}}]}, "structures": {"about": "Positions in Å of the reacting groups and the atoms that hold them, with the vacuum along +z. The slab is periodic in its plane, so two bonded atoms may be printed a cell apart. The minima and saddles are r²SCAN+rVV10's.", "the path's start": "Ge4 2.00 4.26 15.19; Ge5 6.00 4.26 15.19; Ge7 0.00 5.64 15.19; Ge8 4.00 5.64 15.19; Ge16 2.00 2.83 13.22; Ge20 4.00 7.07 13.22; H83 4.00 6.54 16.44; H84 2.00 3.36 16.44", "the saddle": "Ge4 2.03 4.25 15.15; Ge5 5.97 4.29 15.22; Ge7 0.01 5.61 15.22; Ge8 3.99 5.71 15.24; Ge16 1.94 2.77 13.22; Ge20 4.07 7.12 13.24; H83 3.23 5.25 16.99; H84 2.69 4.51 16.97", "the path's end": "Ge4 2.23 4.62 14.84; Ge5 5.94 4.33 15.20; Ge7 0.05 5.66 15.14; Ge8 4.09 5.95 15.65; Ge16 2.03 2.82 13.22; Ge20 3.95 7.00 13.31; H83 2.12 3.28 17.58; H84 1.64 2.71 17.51"}, "run_times": ["relaxations with the learned potential PET-MAD and D3(BJ) (84 atoms): 24 s on 8 vCPUs (AMD EPYC).", "search for the step's paths with the learned potential PET-MAD and D3(BJ) (84 atoms): 692 s on 16 vCPUs (Intel Xeon).", "r²SCAN+rVV10 relaxation in our DFT code, with the learned potential PET-MAD choosing the steps, 4 runs (82 to 84 atoms): 80 to 150 s each on 16 vCPUs (AMD EPYC).", "r²SCAN+rVV10 single point in our DFT code, with a search for lower electronic states, 8 runs (82 to 84 atoms): 132 to 434 s each on 16 vCPUs (AMD EPYC).", "r²SCAN+rVV10 search for saddles and their ends in our DFT code, with the learned potential PET-MAD choosing the steps (84 atoms): 1,131 s on 16 vCPUs (Intel Xeon).", "r²SCAN+rVV10 relaxation of a molecule in our DFT code, with the learned potential PET-MAD choosing the steps (2 atoms): 36 s on 8 vCPUs (Intel Xeon).", "r²SCAN+rVV10 single point of a molecule in our DFT code, with a search for lower electronic states (2 atoms): 53 s on 8 vCPUs (Intel Xeon).", "rev-vdW-DF2 single point of a molecule in our DFT code, with a search for lower electronic states (2 atoms): 31 s on 8 vCPUs (Intel Xeon).", "RPBE single point of a molecule in our DFT code, with a search for lower electronic states (2 atoms): 16 s on 8 vCPUs (Intel Xeon).", "HSE06-D3(BJ) single point of a molecule in our DFT code, with a search for lower electronic states (2 atoms): 18 s on 8 vCPUs (AMD EPYC).", "rev-vdW-DF2 single point in our DFT code, with a search for lower electronic states (84 atoms): 104 s on 16 vCPUs (AMD EPYC).", "RPBE single point in our DFT code, with a search for lower electronic states (84 atoms): 209 s on 16 vCPUs (Intel Xeon).", "HSE06-D3(BJ) single point in our DFT code, with a search for lower electronic states (84 atoms): 21 s on one H200.", "rev-vdW-DF2 single points on 3 structures in our DFT code, with a search for lower electronic states (84 atoms): 427 s on 16 vCPUs (AMD EPYC).", "RPBE single points on 3 structures in our DFT code, with a search for lower electronic states (84 atoms): 291 s on 16 vCPUs (AMD EPYC).", "HSE06-D3(BJ) single points on 3 structures in our DFT code, with a search for lower electronic states (84 atoms): 59 s on one H200.", "r²SCAN+rVV10 force constants by finite differences in our DFT code, 4 runs (82 to 84 atoms): 725 to 1,225 s each on 16 vCPUs (AMD EPYC, Intel Xeon).", "r²SCAN+rVV10 force constants by finite differences in our DFT code (2 atoms): 73 s on 8 vCPUs (Intel Xeon).", "single points of a molecule or a capped cluster in HSE06-D3(BJ), ωB97M-V, r²SCAN+rVV10, in a triple-zeta basis, in our DFT code, 5 runs (2 to 20 atoms): 7 to 48 s each on 8 vCPUs (AMD EPYC).", "CCSD(T) of a molecule or a capped cluster in a triple-zeta basis, with MP2 in a quadruple-zeta one, in our DFT code, 4 runs (18 to 20 atoms): 75 to 217 s each on 32 vCPUs (AMD EPYC, Intel Xeon).", "CCSD(T) of a molecule or a capped cluster in a triple-zeta basis, with MP2 in a quadruple-zeta one, in our DFT code (2 atoms): 7 s on 8 vCPUs (AMD EPYC)."]}